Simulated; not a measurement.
{"material": "HfCuSiAs", "space_group": "P4/nmm (129)", "method": "Plane-wave PAW DFT in our DFT code, on a perfect, fully ordered crystal, which may really be disordered, or stable only at another pressure or temperature. The main method, r²SCAN, relaxed it at 0 K within its space group, and searched its primitive cell for a lower electronic or magnetic state. Its Fermi surface is in r²SCAN, PBEsol, LAK (the meta-GGA of Lebeda, Aschebrock and Kümmel), HSE06 and r²SCAN with spin–orbit coupling, all from that structure and any moments, with no further search. Spin–orbit coupling is left out unless it's named. The interpolated bands were cut into sheets at a row of energies, for a thermal mean at 295 K, and Chambers's formula was summed over the electrons' semiclassical orbits on them, without magnetic breakdown. Except in any section on phonons, the scattering isn't calculated. Every state is assumed to have either the same mean free path λ or the same relaxation time, whose size then cancels from the weak-field Hall coefficient.", "definitions": "The Hall tensor R is that of E = (R B) × J, and is negative for electrons. Its mean is a third of its trace. The Hall density is 1/|eR|, from that mean, and counts the carriers only for a single round pocket. ρλ is the resistivity times an equal path, and its mean is that of the mean conductivity. The Hall mobility is the size of the mean R over the mean resistivity, so in an anisotropic metal it mixes directions. It's left out where the anisotropy is extreme, or puts it above the mobility for every choice of axes. The ballistic conductance is per area of the named plane. x lies along a, y in the plane of a and b, and z at right angles to both.", "tests": "Our tests, as shares of a Hall tensor's largest component (or of 0.5e-10 m³/C, if that is more), for assumed scattering: in the main method, finer meshes and sheets moved about 4,000 metals' tensors at 0 K by a median 0.3%, about one in 100 by over 10%, and the worst by 56%. Our own sum over the triangles stands in for the orbits where the usual sheets failed, where ρλ differs over tenfold between directions, or where the tensors at 0 and 295 K lie very far apart. In PBEsol, VASP with BoltzTraP2 repeated 131 cells of up to 8 atoms within a median 2.5% for equal paths and 5% for equal times, though a tenth were over about 20% off, and the worst 73%. The finer settings moved the mean transverse magnetoresistance at 100 T nm by a median 0.3% of itself and up to 20%, where it's over 0.001%. HSE06's k-mesh is twice as coarse as the others', and neither it nor the phonons' meshes were tested.", "lab_check": "Our Hall coefficients missed their lab check, which was fixed beforehand for equal paths. In 15 nonmagnetic compounds at room temperature, two of them silicides and none an aluminide, the main method's differed from the measured ones by a median 59%, with one sign wrong, and 5 of 14 elements' signs were wrong too. For equal times the compounds' differed by 57%, with no sign wrong. With the phonons' own scattering they differed by 39%, with no sign wrong, in the 14 that gave a value. Most of the measurements are of films or were read off figures, and three doubtful ones were left out. Other studies of three of our worst misses, which we looked for only afterwards, differ from those used by up to tenfold and lie nearer to ours, so these figures may overstate our errors up to twofold.", "doubts": ["Some of these results are doubtful; see the notes after them."], "with_the_phonons'_scattering": "Its phonons weren't calculated, so its stability is unchecked too.", "Hall_coefficient_at_295_K_for_assumed_scattering_1e-10_m3_C": {"r²SCAN": {"equal_mean_free_paths": {"field along a": -9.24, "field along c": -0.433, "mean": -6.31}, "equal_relaxation_times": {"field along a": -3.9, "field along c": 4.17, "mean": -1.21}}, "PBEsol": {"equal_mean_free_paths": {"field along a": -9.41, "field along c": -0.993, "mean": -6.6}, "equal_relaxation_times": {"field along a": -4.11, "field along c": 3.79, "mean": -1.47}}, "LAK": {"equal_mean_free_paths": {"field along a": -8.98, "field along c": -0.335, "mean": -6.1}, "equal_relaxation_times": {"field along a": -3.58, "field along c": 4.42, "mean": -0.911}}, "HSE06": {"equal_mean_free_paths": {"field along a": -10.4, "field along c": 0.174, "mean": -6.9}, "equal_relaxation_times": {"field along a": -3.57, "field along c": 4.54, "mean": -0.868}}, "r²SCAN with spin–orbit coupling": {"equal_mean_free_paths": {"field along a": -8.94, "field along c": 0.062, "mean": -5.94}, "equal_relaxation_times": {"field along a": -2.56, "field along c": 5.03, "mean": -0.032}}}, "its_mean_for_equal_paths": {"sign": "All 5 methods with a value have it negative, though they share that assumption.", "range_across_methods_1e-10_m3_C": 0.96, "as_percent_of_their_mean_size": 15.0}, "from_that_mean": {"r²SCAN": {"sign": "as of electrons", "Hall_density_1e22_per_cm3": 0.99, "Hall_density_per_atom": 0.157, "Hall_mobility_for_each_nm_of_path_cm2_V_s": 2.13}, "PBEsol": {"sign": "as of electrons", "Hall_density_1e22_per_cm3": 0.945, "Hall_density_per_atom": 0.15, "Hall_mobility_for_each_nm_of_path_cm2_V_s": 2.31}, "LAK": {"sign": "as of electrons", "Hall_density_1e22_per_cm3": 1.02, "Hall_density_per_atom": 0.162, "Hall_mobility_for_each_nm_of_path_cm2_V_s": 2.04}, "HSE06": {"sign": "as of electrons", "Hall_density_1e22_per_cm3": 0.905, "Hall_density_per_atom": 0.143, "Hall_mobility_for_each_nm_of_path_cm2_V_s": 2.24}, "r²SCAN with spin–orbit coupling": {"sign": "as of electrons", "Hall_density_1e22_per_cm3": 1.05, "Hall_density_per_atom": 0.167, "Hall_mobility_for_each_nm_of_path_cm2_V_s": 1.96}}, "by_band_in_r²SCAN_for_equal_paths": {"about": "The bands near the Fermi level, upwards in energy, but for those with next to no part. Two that a screw axis sticks together on a face of the zone count as one.", "bands": [{"percent_of_the_conductivity": 43.3, "part_of_the_mean_Hall_coefficient_1e-10_m3_C": 13.0}, {"percent_of_the_conductivity": 56.7, "part_of_the_mean_Hall_coefficient_1e-10_m3_C": -19.3}]}, "magnetoresistance": {"about": "The rise of the resistivity in a field, in % and to no finer than 0.001, for equal paths. It depends only on the field times the path. A mean is over fields and currents along x, y and z. These values have no lab check.", "transverse_mean": {"r²SCAN": {"100 T nm": 2.5, "1000 T nm": 98.0}, "PBEsol": {"100 T nm": 2.5, "1000 T nm": 94.0}, "LAK": {"100 T nm": 2.6, "1000 T nm": 100.0}, "HSE06": {"100 T nm": 2.9, "1000 T nm": 110.0}, "r²SCAN with spin–orbit coupling": {"100 T nm": 2.9, "1000 T nm": 100.0}}, "longitudinal_mean": {"r²SCAN": {"100 T nm": 1.5, "1000 T nm": 46.0}, "PBEsol": {"100 T nm": 1.5, "1000 T nm": 46.0}, "LAK": {"100 T nm": 1.6, "1000 T nm": 48.0}, "HSE06": {"100 T nm": 1.8, "1000 T nm": 50.0}, "r²SCAN with spin–orbit coupling": {"100 T nm": 1.5, "1000 T nm": 46.0}}, "in_r²SCAN_at_100_T_nm": {"field along x": {"current along x": 1.3, "current along y": 1.6, "current along z": 3.6}, "field along y": {"current along x": 1.6, "current along y": 1.3, "current along z": 3.6}, "field along z": {"current along x": 2.5, "current along y": 2.5, "current along z": 1.9}}}, "Fermi_surface": {"r²SCAN": {"rho_lambda_1e-16_ohm_m2": {"along a": 22.9, "along c": 72.3, "mean": 29.6}, "mean_speed_1e5_m_s": 7.6, "ballistic_conductance_1e15_S_m2": {"(001)": 0.133, "(100)": 0.313, "(110)": 0.274, "(101)": 0.298, "(111)": 0.267}}, "PBEsol": {"rho_lambda_1e-16_ohm_m2": {"along a": 22.4, "along c": 64.3, "mean": 28.6}, "mean_speed_1e5_m_s": 7.01, "ballistic_conductance_1e15_S_m2": {"(001)": 0.144, "(100)": 0.322, "(110)": 0.28, "(101)": 0.307, "(111)": 0.274}}, "LAK": {"rho_lambda_1e-16_ohm_m2": {"along a": 22.9, "along c": 75.5, "mean": 29.9}, "mean_speed_1e5_m_s": 7.82, "ballistic_conductance_1e15_S_m2": {"(001)": 0.13, "(100)": 0.311, "(110)": 0.272, "(101)": 0.296, "(111)": 0.266}}, "HSE06": {"rho_lambda_1e-16_ohm_m2": {"along a": 23.4, "along c": 84.5, "mean": 30.8}, "mean_speed_1e5_m_s": 8.76, "ballistic_conductance_1e15_S_m2": {"(001)": 0.121, "(100)": 0.303, "(110)": 0.266, "(101)": 0.288, "(111)": 0.259}}, "r²SCAN with spin–orbit coupling": {"rho_lambda_1e-16_ohm_m2": {"along a": 23.4, "along c": 73.9, "mean": 30.3}, "mean_speed_1e5_m_s": 7.36, "ballistic_conductance_1e15_S_m2": {"(001)": 0.13, "(100)": 0.305, "(110)": 0.268, "(101)": 0.291, "(111)": 0.262}}}, "at_0_K": {"Hall_coefficient_1e-10_m3_C": {"r²SCAN": {"equal_mean_free_paths": {"field along a": -9.27, "field along c": -0.361, "mean": -6.3}, "equal_relaxation_times": {"field along a": -3.93, "field along c": 4.16, "mean": -1.23}}}, "largest_change_of_a_component_with_finer_meshes_and_sheets_in_r²SCAN": {"equal_mean_free_paths": {"1e-10_m3_C": 0.008, "percent_of_the_largest_component": 0.1}, "equal_relaxation_times": {"1e-10_m3_C": 0.005, "percent_of_the_largest_component": 0.1}}}, "copper_calculated_likewise": {"Hall_coefficient_at_295_K_1e-10_m3_C": {"with_the_phonons'_scattering": {"r²SCAN": -0.399, "PBEsol": -0.389, "RPBE": -0.477}, "equal_mean_free_paths": {"r²SCAN": -0.357, "PBEsol": -0.358, "LAK": -0.35, "HSE06": -0.375}, "equal_relaxation_times": {"r²SCAN": -0.452, "PBEsol": -0.453, "LAK": -0.444, "HSE06": -0.472}}, "transverse_magnetoresistance_at_100_T_nm_percent": {"r²SCAN": 0.027, "PBEsol": 0.027, "LAK": 0.027, "HSE06": 0.028}}, "structure_in_r²SCAN": {"conventional_cell": {"lengths_A": [3.6219, 3.6219, 9.6711], "angles_deg": [90.0, 90.0, 90.0]}, "primitive_vectors_A": [[3.6219, 0.0, 0.0], [0.0, 3.6219, 0.0], [0.0, 0.0, 9.6711]], "fractional_sites": [["Hf", 0.5, 0.0, 0.2812], ["Hf", 0.0, 0.5, 0.7188], ["Cu", 0.0, 0.0, 0.0], ["Cu", 0.5, 0.5, 0.0], ["Si", 0.0, 0.0, 0.5], ["Si", 0.5, 0.5, 0.5], ["As", 0.5, 0.0, 0.8212], ["As", 0.0, 0.5, 0.1788]]}, "notes_on_the_results": {"doubts": ["For a field along at least one axis, the Hall coefficient's sign depends on the scattering.", "In r²SCAN its bands' parts of the mean Hall coefficient for equal paths nearly cancel, so unequal scattering could change even its sign.", "In r²SCAN its ρλ differs 3.2-fold between directions, so a polycrystal's Hall coefficient can lie far from this mean."]}, "run_times": ["r²SCAN relaxation of the crystal, with a search for lower electronic states, in our DFT code (8 atoms): 76 s on 32 vCPUs (AMD EPYC).", "r²SCAN Fermi sheets at 295 K, with their orbits in a magnetic field, in our DFT code (8 atoms): 131 s on 16 vCPUs (Intel Xeon).", "r²SCAN Fermi sheets at 0 K, with their orbits in a magnetic field, in our DFT code, 2 runs (8 atoms): 58 to 71 s each on 16 vCPUs (Intel Xeon).", "PBEsol Fermi sheets at 295 K, with their orbits in a magnetic field, in our DFT code (8 atoms): 83 s on 16 vCPUs (AMD EPYC).", "LAK Fermi sheets at 295 K, with their orbits in a magnetic field, in our DFT code (8 atoms): 180 s on 16 vCPUs (Intel Xeon).", "HSE06 Fermi sheets at 295 K, with their orbits in a magnetic field, in our DFT code (8 atoms): 143 s on 16 vCPUs (AMD EPYC).", "r²SCAN with spin–orbit coupling Fermi sheets at 295 K, with their orbits in a magnetic field, in our DFT code (8 atoms): 202 s on 16 vCPUs (AMD EPYC)."]}